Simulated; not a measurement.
{"formula": "CdZn3O4", "space_group": "P3m1", "property": "orbital make-up of the electronic states", "method": {"name": "r²SCAN, with Löwdin's projections of the states", "program": "our DFT code", "known_error": "In our tests on 61 crystals, our DFT code and VASP agreed within 0.05 eV on a centre and 1 point on a share nine times in ten, but another choice of orbitals often changes a share by 10 to 60% of itself, and typically moves a centre by 0.1 eV, or by 0.3 for an early metal's d and 0.7 for a metal's p."}, "notes": ["Our DFT code projects the states on free atoms' orbitals, made orthogonal by Löwdin's method, and our own script averages over energy, so counts and shares are approximate.", "A shell's centre is the mean energy of the middle 80% of its filled states, over all its element's atoms, and its marks are the means around their 10% and 90% points. Its count includes its share of the bonds, so a formally empty shell has one too.", "What a shell has below the lowest energy that is counted, as in the 2s bands of N, O and F, is left out, so its count can be short.", "In our tests against measurement (in arXiv:1505.05245 and arXiv:2007.11150), r²SCAN put the d states of Zn and Cd 1.6 to 3.2 eV too high.", "Energies are from the valence-band top, and states are counted down to −12 eV, or −17 for Cd 4d and Zn 3d. A shell may have gaps between its marks, so its centre is a mean and needn't be a level. Weight in a distant band can pull a mark far out, and the centre too.", "The shares of the highest filled and the lowest empty state are means over any states that are degenerate with them. Those within 0.3 eV can differ, since a flatter band nearby can outweigh that state.", "The remaining notes are on the crystal's structure and ground state.", "The gap of an oxide of Zn, Cd, In or tetravalent Sn in r²SCAN is often half the real one."], "caution": "Some of these results are doubtful; see the notes after them.", "values": {"filled_shells": {"Cd 4d": {"electrons_per_atom": 9.9, "centre_eV": -6.94, "lower_mark_eV": -7.5, "upper_mark_eV": -4.8}, "Zn 3d": {"electrons_per_atom": 9.9, "centre_eV": -4.67, "lower_mark_eV": -5.8, "upper_mark_eV": -2.4}, "O 2p": {"electrons_per_atom": 5.4, "centre_eV": -2.88, "lower_mark_eV": -5.9, "upper_mark_eV": -0.8}}, "shares_within_0.3_eV_of_the_valence_band_top_percent": {"O 2p": 79, "Zn 3d": 15, "Cd 4d": 5, "the rest": 2}, "shares_within_0.3_eV_of_the_conduction_band_bottom_percent": {"O 2p": 18, "Zn 3d": 2, "the rest": 80}, "shares_of_the_highest_filled_state_percent": {"O 2p": 79, "Zn 3d": 16, "Cd 4d": 4, "the rest": 1}, "shares_of_the_lowest_empty_state_percent": {"O 2p": 6, "the rest": 93}}, "structure": {"cell": {"a": 3.299, "c": 10.877}, "sites": [["Cd", "1a", 0, 0, 0], ["Zn", "1a", 0, 0, 0.4951], ["Zn", "1b", "1/3", "2/3", 0.2587], ["Zn", "1b", "1/3", "2/3", 0.7311], ["O", "1a", 0, 0, 0.2029], ["O", "1a", 0, 0, 0.6755], ["O", "1b", "1/3", "2/3", 0.4393], ["O", "1b", "1/3", "2/3", 0.9098]], "relaxed_in": "r²SCAN", "starting_structure": "a calculated one from the Materials Project"}, "ground_state": {"method": "r²SCAN", "program": "our DFT code", "energy_above_hull_meV_per_atom": 56, "magnetic_order": "none"}, "notes_on_the_results": {"notes": ["The rest of the states lies in shells that aren't named, such as most elements' outer s, or in no orbital, as between the atoms. At the conduction-band bottom it is so large that the named shells are a poor description. Most metals' empty p shells aren't projected on, so their neighbours' counts and shares take in part of that weight.", "The remaining notes are on the crystal's structure and ground state.", "Another structure of this formula, one from Alexandria in space group Pmn2_1, lies 31 meV per atom below the crystal."]}, "run_times": {"this_property": ["Our DFT code, r²SCAN single point with density of states (8 atoms, 300 k-points, 1,805-point k-mesh for the density of states): 10 s on 16 vCPUs (AMD EPYC)."]}}